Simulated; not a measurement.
{"formula": "CuGaSe2", "space_group": "P3m1", "property": "lattice thermal conductivity", "of": {"temperature_K": 600}, "method": {"name": "the phonons' Boltzmann equation with three-phonon, four-phonon and isotope scattering but none by electrons, and wave-like tunnelling between branches, on forces from r²SCAN", "program": "The DFT code, phono3py 4.13 and FourPhonon 1.3, with our own scripts for the force constants", "known_error": "In our tests near 300 K, some in PBEsol, crystals that were too anharmonic for this method or had imaginary modes came out at 0.3 to 4 times the measured value."}, "notes": ["The crystal is taken as perfectly ordered, and any mixing of its elements on one kind of site, as in a solid solution, would usually lower the conductivity, and greatly if their masses differ widely.", "In r²SCAN the crystal has no gap, or one of under 0.1 eV. Heat that electrons carry, which is most of a good metal's, is left out, and so is their scattering of phonons. In our test, InAs, InSb and black phosphorus, whose calculated gaps are under 0.1 eV, came within 13% of their measured conductivities. Cu, TiC and θ-TaN came within 15% of the lattice's part in published calculations that have that scattering, but W was 4 times as high. Al was about 2 to 3.5 times as high as published even without it. TiN, HfN, TaC and NbC, which were checked for their high values, were 4 to 9 times as high as published lattice parts.", "An element's sites are numbered in the order in which the structure lists them.", "The supercells' electrons are smeared by 0.2 eV, which weakens any anomaly that comes from the Fermi surface.", "Wavevectors q are in the reciprocal axes of the conventional cell.", "The remaining notes are on the crystal's structure and ground state.", "r²SCAN puts Cu's and Ag's filled d levels too high, so such a compound's gap is typically 0.6 to 1.1 eV too narrow, and can close."], "caution": "Some of these results are doubtful; see the notes after them.", "structure": {"cell": {"a": 3.965, "c": 6.497}, "sites": [["Cu", "1a", 0, 0, 0], ["Ga", "1b", "1/3", "2/3", 0.4552], ["Se", "1a", 0, 0, 0.621], ["Se", "1b", "1/3", "2/3", 0.0953]], "relaxed_in": "r²SCAN", "starting_structure": "a calculated one from the Alexandria database"}, "values": {"conductivity_W_per_m_K": null}, "ground_state": {"method": "r²SCAN", "program": "dft", "energy_above_hull_meV_per_atom": 92, "magnetic_order": "none"}, "notes_on_the_results": {"notes": ["The conductivity isn't settled, since in displacements as large as thermal motion's at 600 K the cubic forces are 32.9% of the harmonic ones, and we trust force constants of the lattice at rest only up to 30%. The fitted force constants give no imaginary phonon.", "Its phonons' widths are on average 8.6% of their frequencies, where we trust this perturbation theory only up to 8%. The solution itself came to 2.14 W/(m K), as a mean over directions. That and the figures below may be far off, and count as no values. In our tests, crystals that were too anharmonic mostly came out at 0.4 to 0.9 times their measured conductivities, but CuI at 4 times. The force constants were fitted to the forces in 150 randomly displaced supercells, without the long-range forces of Born charges, which need a gap.", "By direction, the solution came to 2.36 W/(m K) in the plane of a and b, and 1.70 along c.", "The heat capacity is 1.85 MJ/(m³ K). In displacements as large as classical thermal motion's, the cubic forces are 33% of the harmonic ones. The strongest bonds set that figure, which says little of a loosely held atom. Over all the modes, most of which carry little heat, the phonons' widths are on average 8.6% of their frequencies. Four-phonon collisions make 26% of the scattering of those that carry the heat.", "Half of the heat is carried by phonons below 34 cm⁻¹, and nine tenths below 89, in a spectrum that reaches 286 and whose widest gap runs from 228 to 268. Half is carried by free paths of over 32 nm, in modes that hold 0.76% of the heat capacity. Half is carried by phonons that are faster than 2.0 km/s, and half by those that live longer than 14 ps. These medians follow whichever modes still carry the heat, so more scattering can raise them.", "By frequency, in steps of 20 cm⁻¹ from zero, the shares of the heat are 20, 37, 22, 8, 7 and 3%, with 3% above 120. By branch, counted from the lowest at each wavevector, the first 6 carry 30, 31, 19, 7, 10 and 1%, and the other 6 together 1%.", "These are the 8 modes with the largest shares of the heat on this mesh of 3,971 wavevectors, each with its number of equivalent wavevectors, its frequency, speed and lifetime, and their joint share: branch 3 at q = (1/19, 0, 0), ×6, 21 cm⁻¹, 4.1 km/s, 44 ps, 4.9%; branch 1 at q = (1/19, 0, 0), ×6, 10 cm⁻¹, 2.0 km/s, 150 ps, 4.0%; branch 2 at q = (1/19, 0, 0), ×6, 10 cm⁻¹, 2.0 km/s, 120 ps, 3.0%; branch 1 at q = (1/19, 0, 1/11), ×6, 14 cm⁻¹, 2.0 km/s, 95 ps, 2.2%; branch 2 at q = (1/19, 0, 1/11), ×6, 17 cm⁻¹, 2.5 km/s, 52 ps, 1.8%; branch 2 at q = (0, 1/19, 1/11), ×6, 18 cm⁻¹, 2.5 km/s, 50 ps, 1.8%; branch 3 at q = (0, 1/19, 1/11), ×6, 29 cm⁻¹, 4.2 km/s, 18 ps, 1.7%; branch 2 at q = (0, 0, 1/11), ×2, 9 cm⁻¹, 1.9 km/s, 210 ps, 1.6%. The modes nearest Γ also stand for the longer waves that the mesh misses, so their shares, and those of the lowest frequencies, depend on the mesh. The four-phonon rates are sampled at random, so the lifetime and share of a mode that is scattered mostly that way can be far off.", "It would be 37% higher without four-phonon scattering, the same with one isotope of each element, and 2% lower by relaxation times, which treat every collision as resisting the flow. Tunnelling between modes gives 6% of it, or 0.12 W/(m K), which is left out of the shares of the heat above. Our own correction for the longest sound waves, which phono3py's mesh samples poorly, gives 11% of the conductivity. In grains of 100 nm, whose walls scatter every phonon, it is 1.50 W/(m K), or 70% as much. That includes 0.12 W/(m K) of tunnelling, which was calculated again with the walls' scattering added to the modes' widths. Of the heat in those grains, tunnelling aside, half is carried below 45 cm⁻¹ and nine tenths below 99, and the lowest three branches carry 72%. With tunnelling, the conductivity within such a grain is 1.70 W/(m K) along a, 1.70 along b and 1.09 along c. Tunnelling isn't calculated again for the mean values without four-phonon scattering and with one isotope of each element, but is held at 0.12 W/(m K).", "By the fitted force constants, the lowest optical mode at Γ is 48 cm⁻¹, moving the atoms mostly perpendicular to c, with 49% of its kinetic energy on Se (26% on Se2 and 23% on Se1), 26% on Ga and 25% on Cu; and the lowest mode of the waves that double the cell, at A, is 37 cm⁻¹, moving the atoms mostly perpendicular to c, with 52% of its kinetic energy on Se (45% on Se2) and 39% on Cu. Under 40 cm⁻¹ the fit can be off by tens of cm⁻¹, and can hide a weak instability. A mode can be low because its atoms are heavy, so these shares needn't show which atom is held most loosely.", "At 600 K its phonons are strongly damped. Heat then also shifts their frequencies, which is left out, and can change the value by a third or more.", "A separate calculation of its harmonic spectrum, by frozen waves, found no imaginary mode at its own wavevectors.", "The remaining notes are on the crystal's structure and ground state.", "The crystal lies 92 meV per atom above another structure of this formula, a measured one (COD 1563485) in space group I-42d."]}, "run_times": {"this_property": ["Drawing of randomly displaced supercells: 1 s on 4 vCPUs (Intel Xeon).", "r²SCAN single point, 144 runs: from 10 s (20 atoms, 48 k-points) to 63 s (32 atoms, 80 k-points) on 16 vCPUs, summing to 52 min.", "r²SCAN single point, 10 runs (16 atoms): from 35 s to 38 s (both of those: 48 k-points) on 4 vCPUs (AMD EPYC), summing to 6.0 min.", "phono3py and FourPhonon, phonon Boltzmann transport with three-phonon scattering and randomly sampled four-phonon processes, after a fit of force constants to given forces (4 atoms, 3,971 three-phonon q-points): 5.9 min on 16 vCPUs (AMD EPYC).", "Together these used 16 vCPU-hours."]}}